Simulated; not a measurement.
{"series": "Sc on In in InAs", "what_changes": "the dopant's concentration, and with it the shape of its ordered array", "about": "These values are gathered from the members' own records, and the series may have further members that aren't given here. A pair of members is compared in the methods that have both. The methods disagree on it if two put it in opposite orders, each by more than any stated margin, and it's otherwise too close to tell if one is within that margin. Signs are counted likewise. A percentage is null where the mean size is within the margin. Agreement between methods doesn't show that they're right.", "quantities": [{"quantity": "free electrons for each dopant, with holes negative", "methods_and_checks": ["Plane-wave PAW calculations in VASP 6.6.1 (our patched build) of ordered supercells with the undoped lattice, on r²SCAN's structures (with rVV10 in a layered host), with no spin–orbit coupling. Our own script unfolds their bands onto the host's."], "members": [{"member": "1.56% of the In sites (2.8×10²⁰ cm⁻³)", "r²SCAN": 0.0, "TASK": 0.0, "LAK": 0.0}, {"member": "3.12% of the In sites (5.6×10²⁰ cm⁻³)", "HSE06": 0.0, "r²SCAN": 0.0, "TASK": 0.0, "LAK": 0.0}, {"member": "6.25% of the In sites (1.1×10²¹ cm⁻³)", "HSE06": 0.0, "r²SCAN": 0.0, "TASK": 0.0, "LAK": 0.0}], "agreement": {"margin": 0.15, "all methods": {"on_each_member's_sign": {"agree": 0, "disagree": 0, "too_close_to_tell": 3}, "on_each_pair's_order": {"agree": 0, "disagree": 0, "too_close_to_tell": 3}}, "TASK against r²SCAN": {"on_each_member's_sign": {"agree": 0, "disagree": 0, "too_close_to_tell": 3}, "on_each_pair's_order": {"agree": 0, "disagree": 0, "too_close_to_tell": 3}, "mean_difference": 0.0, "mean_absolute_difference_as_percent_of_the_mean_size": null, "mean_absolute_difference_in_changes_between_members_as_percent_of_their_mean_size": null}, "LAK against r²SCAN": {"on_each_member's_sign": {"agree": 0, "disagree": 0, "too_close_to_tell": 3}, "on_each_pair's_order": {"agree": 0, "disagree": 0, "too_close_to_tell": 3}, "mean_difference": 0.0, "mean_absolute_difference_as_percent_of_the_mean_size": null, "mean_absolute_difference_in_changes_between_members_as_percent_of_their_mean_size": null}, "HSE06 against r²SCAN": {"on_each_member's_sign": {"agree": 0, "disagree": 0, "too_close_to_tell": 2}, "on_each_pair's_order": {"agree": 0, "disagree": 0, "too_close_to_tell": 1}, "mean_difference": 0.0, "mean_absolute_difference_as_percent_of_the_mean_size": null, "mean_absolute_difference_in_changes_between_members_as_percent_of_their_mean_size": null}}}, {"quantity": "the gap between the cell's own filled and empty bands, at the undoped lattice, in eV", "methods_and_checks": ["Plane-wave PAW calculations in VASP 6.6.1 (our patched build) of ordered supercells with the undoped lattice, on r²SCAN's structures (with rVV10 in a layered host), with no spin–orbit coupling. Our own script unfolds their bands onto the host's. It's over the k-points that were run, and counts the dopant's own bands. It's negative where they overlap, and isn't given where the carriers are clearly free or a band is partly filled. "], "members": [{"member": "1.56% of the In sites (2.8×10²⁰ cm⁻³)", "r²SCAN": 0.21, "TASK": 0.74, "LAK": 0.663}, {"member": "3.12% of the In sites (5.6×10²⁰ cm⁻³)", "HSE06": 0.548, "r²SCAN": 0.299, "TASK": 0.831, "LAK": 0.744}, {"member": "6.25% of the In sites (1.1×10²¹ cm⁻³)", "HSE06": 0.735, "r²SCAN": 0.493, "TASK": 1.036, "LAK": 0.922}], "agreement": {"margin": 0.01, "all methods": {"on_each_member's_sign": {"agree": 3, "disagree": 0}, "on_each_pair's_order": {"agree": 3, "disagree": 0}}, "TASK against r²SCAN": {"on_each_member's_sign": {"agree": 3, "disagree": 0}, "on_each_pair's_order": {"agree": 3, "disagree": 0}, "mean_difference": 0.535, "mean_absolute_difference_as_percent_of_the_mean_size": 160.2, "mean_absolute_difference_in_changes_between_members_as_percent_of_their_mean_size": 4.6}, "LAK against r²SCAN": {"on_each_member's_sign": {"agree": 3, "disagree": 0}, "on_each_pair's_order": {"agree": 3, "disagree": 0}, "mean_difference": 0.442, "mean_absolute_difference_as_percent_of_the_mean_size": 132.4, "mean_absolute_difference_in_changes_between_members_as_percent_of_their_mean_size": 8.5}, "HSE06 against r²SCAN": {"on_each_member's_sign": {"agree": 2, "disagree": 0}, "on_each_pair's_order": {"agree": 1, "disagree": 0}, "mean_difference": 0.246, "mean_absolute_difference_as_percent_of_the_mean_size": 62.0, "mean_absolute_difference_in_changes_between_members_as_percent_of_their_mean_size": 3.6}}}, {"quantity": "the change in the gap between the host's band edges, at the undoped lattice, in eV", "methods_and_checks": ["Plane-wave PAW calculations in VASP 6.6.1 (our patched build) of ordered supercells with the undoped lattice, on r²SCAN's structures (with rVV10 in a layered host), with no spin–orbit coupling. Our own script unfolds their bands onto the host's. None of these functionals has the carriers' dynamical screening, which narrows a real doped crystal's gap, and only the hybrid has part of their exchange. The gap's narrowing by carriers missed our check: for Si in β-Ga₂O₃ and Zn in GaAs, HSE06 gave only about 12% of that inferred from measurements, and the meta-GGAs about 5%. For 11 isovalent dopants in tetrahedral hosts and In₂O₃, HSE06's change of gap, with the lattice free, always had the measured sign, and a median error of 0.02 eV, or 18% (15 to 34% in the meta-GGAs). It missed our check on the differences between one host's dopants. The array's shape matters. For 147 dopants in two shapes of cell, scaled to one concentration, r²SCAN's change of gap differed by a median of 0.012 eV (28% of it), and for one in ten by over 0.04 eV, or more than its own size. The edges are the host's own, at Γ and at Γ, and each is the mean of any states that the dopant splits, at one k-point of the cell. Its own states, a split-off one or another valley may lie further into the gap."], "members": [{"member": "1.56% of the In sites (2.8×10²⁰ cm⁻³)", "r²SCAN": 0.082, "TASK": 0.085, "LAK": 0.074}, {"member": "3.12% of the In sites (5.6×10²⁰ cm⁻³)", "HSE06": 0.167, "r²SCAN": 0.171, "TASK": 0.177, "LAK": 0.156}, {"member": "6.25% of the In sites (1.1×10²¹ cm⁻³)", "HSE06": 0.358, "r²SCAN": 0.365, "TASK": 0.382, "LAK": 0.333}], "agreement": {"margin": 0.01, "all methods": {"on_each_member's_sign": {"agree": 3, "disagree": 0}, "on_each_pair's_order": {"agree": 3, "disagree": 0}}, "TASK against r²SCAN": {"on_each_member's_sign": {"agree": 3, "disagree": 0}, "on_each_pair's_order": {"agree": 3, "disagree": 0}, "mean_difference": 0.00867, "mean_absolute_difference_as_percent_of_the_mean_size": 4.2, "mean_absolute_difference_in_changes_between_members_as_percent_of_their_mean_size": 4.9}, "LAK against r²SCAN": {"on_each_member's_sign": {"agree": 3, "disagree": 0}, "on_each_pair's_order": {"agree": 3, "disagree": 0}, "mean_difference": -0.0183, "mean_absolute_difference_as_percent_of_the_mean_size": 8.9, "mean_absolute_difference_in_changes_between_members_as_percent_of_their_mean_size": 8.5}, "HSE06 against r²SCAN": {"on_each_member's_sign": {"agree": 2, "disagree": 0}, "on_each_pair's_order": {"agree": 1, "disagree": 0}, "mean_difference": -0.0055, "mean_absolute_difference_as_percent_of_the_mean_size": 2.1, "mean_absolute_difference_in_changes_between_members_as_percent_of_their_mean_size": 1.5}}}, {"quantity": "the change in the gap once the lattice is free, in eV", "methods_and_checks": ["Plane-wave PAW calculations in VASP 6.6.1 (our patched build) of ordered supercells with the undoped lattice, on r²SCAN's structures (with rVV10 in a layered host), with no spin–orbit coupling. Our own script unfolds their bands onto the host's. None of these functionals has the carriers' dynamical screening, which narrows a real doped crystal's gap, and only the hybrid has part of their exchange. The gap's narrowing by carriers missed our check: for Si in β-Ga₂O₃ and Zn in GaAs, HSE06 gave only about 12% of that inferred from measurements, and the meta-GGAs about 5%. For 11 isovalent dopants in tetrahedral hosts and In₂O₃, HSE06's change of gap, with the lattice free, always had the measured sign, and a median error of 0.02 eV, or 18% (15 to 34% in the meta-GGAs). It missed our check on the differences between one host's dopants. The array's shape matters. For 147 dopants in two shapes of cell, scaled to one concentration, r²SCAN's change of gap differed by a median of 0.012 eV (28% of it), and for one in ten by over 0.04 eV, or more than its own size. The edges are the host's own, at Γ and at Γ, and each is the mean of any states that the dopant splits, at one k-point of the cell. Its own states, a split-off one or another valley may lie further into the gap. To that is added the undoped host's change of gap, in r²SCAN, under the strain that would free the doped cell."], "members": [{"member": "1.56% of the In sites (2.8×10²⁰ cm⁻³)", "r²SCAN": 0.082, "TASK": 0.084, "LAK": 0.074}, {"member": "3.12% of the In sites (5.6×10²⁰ cm⁻³)", "HSE06": 0.167, "r²SCAN": 0.171, "TASK": 0.176, "LAK": 0.155}, {"member": "6.25% of the In sites (1.1×10²¹ cm⁻³)", "HSE06": 0.357, "r²SCAN": 0.364, "TASK": 0.381, "LAK": 0.332}], "agreement": {"margin": 0.01, "all methods": {"on_each_member's_sign": {"agree": 3, "disagree": 0}, "on_each_pair's_order": {"agree": 3, "disagree": 0}}, "TASK against r²SCAN": {"on_each_member's_sign": {"agree": 3, "disagree": 0}, "on_each_pair's_order": {"agree": 3, "disagree": 0}, "mean_difference": 0.008, "mean_absolute_difference_as_percent_of_the_mean_size": 3.9, "mean_absolute_difference_in_changes_between_members_as_percent_of_their_mean_size": 5.3}, "LAK against r²SCAN": {"on_each_member's_sign": {"agree": 3, "disagree": 0}, "on_each_pair's_order": {"agree": 3, "disagree": 0}, "mean_difference": -0.0187, "mean_absolute_difference_as_percent_of_the_mean_size": 9.1, "mean_absolute_difference_in_changes_between_members_as_percent_of_their_mean_size": 8.5}, "HSE06 against r²SCAN": {"on_each_member's_sign": {"agree": 2, "disagree": 0}, "on_each_pair's_order": {"agree": 1, "disagree": 0}, "mean_difference": -0.0055, "mean_absolute_difference_as_percent_of_the_mean_size": 2.1, "mean_absolute_difference_in_changes_between_members_as_percent_of_their_mean_size": 1.6}}}, {"quantity": "the lattice's mean linear strain over the dopants' density, in Å³", "methods_and_checks": ["r²SCAN in VASP 6.6.1 (our patched build): the stress of an ordered supercell, relaxed at the undoped lattice, over the host's stiffness. Against measured lattices, for 17 dopants in Si, Ge, diamond, GaAs, GaSb and two oxides, the median error in the strain over the dopants' density was 0.25 Å³, or 9%, with every sign right, which passed our check. In those oxides, Nb's in SrTiO₃ was 1% too large, and Sn's in In₂O₃ 37% too small. It has no layered host."], "members": [{"member": "1.56% of the In sites (2.8×10²⁰ cm⁻³)", "r²SCAN": 0.06}, {"member": "3.12% of the In sites (5.6×10²⁰ cm⁻³)", "r²SCAN": 0.03}, {"member": "6.25% of the In sites (1.1×10²¹ cm⁻³)", "r²SCAN": 0.07}]}]}